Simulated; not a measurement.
{"formula": "PdTiTe4", "space_group": "P2/m", "property": "one free layer's structure and bands, and the energy to peel it off the crystal", "method": {"name": "r²SCAN+rVV10", "program": "dft", "known_error": "In our tests its exfoliation energies lay within the wide scatter of measurements for three crystals and 35% under the one measurement for a fourth, and of gapless layers only graphene has been compared, whose work function it put 0.3 eV too low."}, "notes": ["Energies are for each Å² that the layer has in the crystal.", "The layer's values leave out spin–orbit coupling.", "The shortest contact between the crystal's layers is Te–Te.", "The layer was relaxed with about 14 Å of vacuum between its images, keeping its symmetry, and wasn't tested for distortions or unstable vibrations. Its cell is converged to about 0.3% by its stress, with any steps made between relaxations in fixed cells.", "The space group and the ground state are the bulk crystal's, as are the sizes of the errors in the later notes, though their warnings about the method hold for the layer too."], "caution": "Some of these results are doubtful; see the notes after them.", "values": {"exfoliation_energy_meV_per_Å2": 22.4, "exfoliation_energy_meV_per_atom": 99, "layer_band_gap_eV": 0.0, "layer_states_at_fermi_level_per_eV_per_atom": 0.59, "layer_work_function_eV": 4.9, "layer_magnetic_order": "none", "layer_thickness_between_outermost_nuclei_Å": 3.36, "layer_strain_when_freed_percent": {"least": -3.3, "greatest": -3.0}, "layer_spacing_in_the_crystal_Å": 6.06, "shortest_contact_between_layers_Å": 3.57}, "structure": {"free_layer": {"layer_group_in_its_standard_setting": "p2/m11", "cell": {"a": 3.821, "b": 6.491, "gamma": 90.0}, "columns": ["element", "x", "y", "height_Å"], "atoms": [["Pd", 0.0, 0.0, 0.0], ["Ti", 0.5, 0.5, 0.0], ["Te", 0.0, 0.3318, -1.678], ["Te", 0.5, 0.8407, -1.62], ["Te", 0.5, 0.1593, 1.62], ["Te", 0.0, 0.6682, 1.678]], "relaxed_in": "r²SCAN+rVV10"}, "bulk_crystal": {"cell": {"a": 6.061, "b": 3.938, "c": 6.714, "beta": 90.28}, "sites": [["Pd", "1a", 0, 0, 0], ["Ti", "1f", 0, 0.5, 0.5], ["Te", "2m", 0.2675, 0, 0.3357], ["Te", "2n", 0.2465, 0.5, 0.8403]], "relaxed_in": "r²SCAN+rVV10", "starting_structure": "a calculated one from the Alexandria database"}}, "ground_state": {"method": "r²SCAN+rVV10", "program": "dft", "energy_above_hull_meV_per_atom": 82, "magnetic_order": "ferromagnetic", "kind_of_order_is_decided_in_this_method": false}, "notes_on_the_results": {"notes": ["The crystal's moments died in the free layer, and its values are without them. A run can lose moments even where they would lower its energy, so the layer may still be magnetic.", "The remaining notes are on the crystal's structure and ground state.", "The magnetic order is undecided, since the lowest states are too close to rank with confidence. DFT often gives a metal weak moments that the real one lacks, so this one's may not be real."]}, "run_times": {"this_property": ["r²SCAN+rVV10 single point, 16 runs (6 atoms, spin-polarised): from 8 s (126 k-points, cell with vacuum) to 1.7 min (1,386 k-points) on 16 vCPUs, summing to 9.9 min.", "r²SCAN+rVV10 single point (6 atoms, 135 k-points, cell with vacuum): 22 s on 4 vCPUs (Intel Xeon).", "r²SCAN+rVV10 relaxation in a fixed cell, 6 runs (6 atoms, 126 k-points, cell with vacuum): from 14 s (spin-polarised, 4 steps) to 20 s (spin-polarised, 7 steps) on 16 vCPUs, summing to 97 s.", "r²SCAN+rVV10 single point with band energies (6 atoms, 135 k-points, bands at 162 k-points, cell with vacuum): 11 s on 16 vCPUs (AMD EPYC).", "Together these used 3.1 vCPU-hours."]}}